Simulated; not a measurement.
{"formula": "Gd3NbO7", "space_group": "Cmcm", "property": "band gap and magnetic moments under pressure", "method": {"name": "r²SCAN, from cells of slightly less and more volume with the shape and atoms relaxed, at 0 K", "program": "dft", "known_error": "In our tests of r²SCAN on nine mostly stiff crystals without moments, the gap's dE/d ln V was on average 1.0 eV from the measured one and its dE/dP 7 meV per GPa, though a soft crystal's error per GPa can be many times that, and those tests say nothing of a magnet's slopes."}, "notes": ["The remaining notes are on the crystal's structure and ground state.", "A crystal with this formula and space group has been made, but this one began from another, predicted structure, and needn't have the same arrangement of atoms.", "The gap in r²SCAN is typically 20 to 30% too narrow, by our tests.", "r²SCAN can choose the wrong magnetic order, or give one to a crystal that really has none."], "caution": "The crystal's structure or ground state is in some doubt; see the notes after the results.", "structure": {"cell": {"a": 10.696, "b": 7.357, "c": 7.545}, "sites": [["Gd", "4a", 0, 0, 0], ["Gd", "8g", 0.2278, 0.292, 0.25], ["Nb", "4b", 0, 0.5, 0], ["O", "4c", 0, 0.4233, 0.25], ["O", "8g", 0.1317, 0.0226, 0.25], ["O", "16h", 0.1281, 0.3093, 0.5361]], "relaxed_in": "r²SCAN", "starting_structure": "a calculated one from the Alexandria database"}, "values": {"gap_slope_with_pressure_meV_per_GPa": -9.7, "gap_slope_with_log_volume_eV": 1.38, "least_direct_gap_slope_with_log_volume_eV": 2.23, "log_moment_slope_with_log_volume": 0.02, "hydrostatic_bulk_modulus_GPa": 142}, "ground_state": {"method": "r²SCAN", "program": "dft", "energy_above_hull_meV_per_atom": 16, "band_gap_eV": 2.95, "magnetic_order": "ferrimagnetic", "kind_of_order_is_decided_in_this_method": false}, "notes_on_the_results": {"notes": ["With 2% less and more volume (steps of 0.02 in ln V), and the shape and atoms relaxed, in the same magnetic order, the pressure changes by +2.95 and −2.74 GPa, which is a bulk modulus of 142 GPa. Each 1% of volume changes a by 0.20%, b by 0.51% and c by 0.29%.", "The r²SCAN gap changes by −30 meV when squeezed and by +25 meV when stretched, so dE/d ln V is 1.38 eV and dE/dP is −9.7 meV per GPa.", "The least direct gap changes by −47 meV when squeezed and by +42 meV when stretched, so its dE/d ln V is 2.23 eV and its dE/dP is −15.7 meV per GPa.", "The integral of the spin density's size, which is 1.92 μB per atom, changes by −0.03% when squeezed and by +0.03% when stretched, so d ln m/d ln V is 0.02. The net moment doesn't change.", "The remaining notes are on the crystal's structure and ground state.", "The crystal lies 16 meV per atom above another structure of this formula, one from the Materials Project in space group C222_1.", "The magnetic order is undecided, since the lowest states are too close to rank with confidence.", "The gap depends on the order: in r²SCAN and on the same k-points, another state, with opposed spins and no net moment, has a gap that is 0.24 eV wider."]}, "run_times": {"this_property": ["r²SCAN relaxation in a fixed cell, 6 runs (22 atoms, 128 k-points, spin-polarised): from 25 s (2 steps) to 52 s (4 steps) on 16 vCPUs (AMD EPYC), summing to 3.7 min.", "r²SCAN single point with band energies, 3 runs (22 atoms, 128 k-points, bands at 36 k-points, spin-polarised): 19 to 22 s each on 16 vCPUs (AMD EPYC), summing to 62 s.", "Together these used 75 vCPU-minutes."]}}